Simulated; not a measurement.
{"film": "Ir", "face": "Ir(111)", "precursor": "Ir(EtCp)(chd)", "co_reactants": ["NH3", "H2"], "abbreviations": {"EtCpH": "1-ethylcyclopentadiene, C7H10", "EtCp": "ethylcyclopentadienyl, C7H9", "chd": "1,3-cyclohexadiene, C6H8", "C6H6": "benzene, C6H6"}, "about": "A calculated cycle of thermal atomic layer deposition (ALD), in growth on one face of the film itself, so it says nothing of nucleation on another material. Its values are calculated, and use a measurement only where they say so. The precursor and the process may never have been tried, and volatility wasn't calculated. * marks an adsorbed species, (g) a gas and (s) a solid. Formulas show which atoms are joined, and no multiple bonds.", "caveat": "In rev-vdW-DF2's tests of this slab with Cl, CO and an adatom, a finer k-mesh than the energies' moved an energy of adsorption by up to 0.02 eV (1.0%), a wider cell (where the site was the same) by 0.05 eV (2.3%), and more held layers by 0.06 eV (2.9%), where the percentages are of those energies' mean size.", "series": ["Thermal ALD on Ir(111) with NH3 and then H2, in which the metal's precursor changes", "Thermal ALD on Ir(111) from Ir(EtCp)(chd), in which the co-reactant changes", "Thermal ALD from Ir(EtCp)(chd) and NH3 and then H2, in which the film or its face changes"], "conditions": "Ir(EtCp)(chd) at 10 Pa for 2 s, then NH3 at 100 Pa for 10 s, then H2 at 100 Pa for 10 s, each followed by 5 s in vacuum.", "method": {"slab": "The slab was cut from the crystal at rev-vdW-DF2's lattice (a = 3.859 Å), and is 11.1 Å thick, with its lowest 67% of atoms held.", "dft": "Plane-wave PAW DFT in our DFT code. Each adsorbed fragment and each step was calculated alone on a slab about 11 to 14 Å wide. Learned potentials proposed poses and paths, and rev-vdW-DF2 gave the structures and the adsorbates' harmonic vibrations. r²SCAN+rVV10, optB88-vdW and RPBE are single points on those. optB88-vdW is close kin to rev-vdW-DF2, so their agreement shows little. RPBE has no dispersion, and can leave a molecule unbound on those structures, which acts as a false barrier to its landing, so its kinetics means little for bulky precursors.", "network": "The steps were listed by rule: the loss of each ligand, the scissions of small fragments, chosen transfers of H and of ligands, and the ways to volatile products. A step outside that list may be faster. A metal complex or silane that any of our cycles doses is taken only in the pose in which it lands, even where a step makes it on the face. Some have a form that is lower by 0.2 to about 2 eV, so such a step can be far too slow. A larger ligand breaks down only by the one or two routes that a rough search with the learned potential PET-MAD found easiest, and takes H in one order. That choice matters: for one Ru precursor, adding other cycles' carbon fragments cut the growth 7 to 600 times, and the precursor's own deposition thousands of times.", "rates": "Harmonic transition-state theory, on the adsorbates' own modes less a saddle's lowest, with those under 50 cm⁻¹ raised to that, and ideal gases with their full entropy. There's no tunnelling, and equivalent paths count once. Diffusion and a molecule's landing in its adsorbed state are assumed to have no barrier. An atom joins or leaves a solid, with no barrier, as a bare adatom. On a flat face a lone one usually lies well above the solid, so the last ligand may leave more easily at a real step or island. A metal atom can also do so with one of the face's O, as at a kink, and in a further run with one halogen. Either can give etching, which may or may not be real. Where DFT's layers of a compound film's own elements, or of Al or Zn, gather into islands, atoms also pass straight between those and the solids, which can speed etching as well as growth, though a step's values are a lone adatom's. Other atoms first have to leave theirs.", "simulation": "Our own mean-field rate equations, with 15 sites a nm² and nothing fitted to measurements, ran from the clean face for up to 100 cycles. Residues can go on building up for thousands, so even a growth that isn't marked as still changing may later fall, or stop. By-products never return, one with a metal, Si or B but no C or H leaves no faster than its vapour pressure in that functional allows (where it isn't also a reactant, and the calculated solids and 100 Pa of O2 can make it up; RPBE's is often many powers of ten above the others', and can give false etching), and the face keeps its structure. In a cycle, residues stay on top and block the face, and a solid that their chemical potentials favour is only noted. The precursor was also run by itself, on the steps that all its cycles on this face share, and once more with its metal's carbides, nitrides, oxides and phosphides free to grow and one atomic layer of the film within reach. Any carbon of its own can also become graphite, with no barrier, in a third such run, and in no other. In those three its own O, and its N except on a nitride, are crowded as its other fragments are. No other solid has a surface of its own, so the model can miss the growth of an oxide that ends a real window. The cycles ended sooner only where they repeated exactly, or were very slow to integrate. Any others are marked as still changing if their deposit varied by over 5% plus 0.005 atoms a nm² in the last 30, unless they swing. A swing's mean can depend on the time steps. Bare foreign adatoms that are under 1e-20 a site name no solid, unless the face also holds islands of them, or bare carbon chains.", "crowding": "A fragment's binding weakens as in DFT's layers of it, or of one with the same two or more atoms other than H, and steeply beyond the densest, which a small cell can make too sharp for a large ligand. Any other, and NH3, is raised by the layer's spreading pressure times its van der Waals footprint, and if it's volatile by at most its binding. Any attraction in DFT's layers is left out, unless single atoms gather into islands. A gas with a calculated vapour pressure counts as volatile above 1e-4 Pa, a sharp switch that can itself start or stop the growth. Only this cycle's own layers lend their curves, so another cycle on this face may crowd the same fragment differently. A molecule that may lie on top of the layer takes almost no room, so one that evaporates slowly can pile up past a layer. A metal complex's saddle is raised as its reactants are, and any other by the mean of its two sides. There are no hydrogen bonds between unlike species, so NH3 and H2O are hindered too much. In 5678 of our rev-vdW-DF2 calculations of a fragment or a saddle in a layer of another, made after this rule was chosen, the mean rise was 0.52 eV, and 0.80 eV by this rule, whose mean error was 0.50 eV (77% of the rises' mean size). 40% of those layers were of O, CO, Cl or F, and 75% on pure metals. A full layer can jam, since a step's products need their whole size in it, which can give a false lack of growth. Growth can be very sensitive to those sizes: making one residue 7% smaller cut one cycle's a hundredfold, and giving fragments that differ only in H their own sizes, in place of one, moved some onsets by over 200 K, in several functionals alike. The model also assumes that H crowds only H, that bare metal atoms crowd only each other, that a co-reactant's own O, N, halogen, Si, B, Al or Zn species crowd only each other (but for O beside a halide or oxide precursor), and that all the rest crowd each other. In DFT's layers those groups do crowd each other. The assumption stands in for a real layer's defects and for reactions on top of it, so the groups' amounts can add up to more than a real face holds. One further run has a single group. Where a layer was calculated in two cells, and its lone fragment binds more strongly in the wider one than in the narrower, that gain is left out, as is any smaller repulsion."}, "checks_against_measurements": ["This model missed our pass mark against published processes (70% of each outcome right, and temperatures within 50 K, better than guessing their median and 75% in order). So did an earlier version, whose cases guided its changes. It ran at its own doses, on flat faces, and is fitted to no case, but wasn't built blind to any. Growth counted, self-limited or not, at any temperature that the paper tried, unless one foreign solid stayed favoured. The figures are rev-vdW-DF2's. Its new cases are too few for a pass. Of 6 processes that grew the metal, it grew it in 3, but all of those are just old cases with one more dose. In 6 that grew an oxide or a nitride, it grew no metal, but nothing else either. For 7 precursors, its temperatures of decomposition were a mean 219 K from the published ones (42% of the absolute temperature; +162 K with its sign), or 120 K (23%; +40 K) if their carbon can become graphite, against 85 K for guessing their median. Many of the published ones are only upper bounds, and one is disputed. On the old cases, which are no test of the changes, it grew the metal in 19 of the 24 that did (RPBE in 4, and rev-vdW-DF2 in 2 if every adsorbate crowds every other), and wrongly in 3 of the 11 that didn't. It was off by 78 K (16%; +58 K) in 18 lowest reported temperatures of growth, against 47 K for guessing, and by 267 K (50%; +255 K) in 8 of decomposition, or 126 K (24%; +37 K) with graphite, against 86 K. Temperatures outside 50 to 650 °C count as those ends, and without graphite 9 of the 15 precursors didn't decompose below 650 °C. Most of the processes that grew the metal burn the ligands of Ru, Rh or Ir, and none confirms the model's growth from a chloride, or of a silicide or an aluminide.", "Against the tabulated enthalpies of 26 whole reactions of 12 precursors (halides, carbonyls and RuO₄), for each molecule of precursor, the mean absolute error was 1.57 eV (47% of the mean size) in rev-vdW-DF2, 1.59 (47%) in r²SCAN+rVV10, 1.94 (57%) in optB88-vdW and 1.76 (52%) in RPBE. Every one was too far uphill in every method, so the methods' spread doesn't show this error. VASP repeated three of them in all but RPBE, and was a further 0.05 to 0.36 eV uphill (2% to 13% of the error). In rev-vdW-DF2, 93 differences between them of over 0.3 eV (5.1 on average) were 15% off, and 95% had the right sign. So rev-vdW-DF2 missed our pass mark (0.5 eV and 15%). For 3 that burn two precursors' ligands, the mean absolute error was 5.53 eV (8.9% of the mean size) in rev-vdW-DF2, 4.46 (7.1%) in r²SCAN+rVV10, 5.67 (9.1%) in optB88-vdW and 4.88 (7.8%) in RPBE. So rev-vdW-DF2 missed our pass mark (the same).", "Against 15 barriers of small molecules on Ru, Rh, Ir and NiAl, derived from measurements (three are those of functionals that match molecular beams, one of them RPBE), the mean absolute error was 0.41 eV (46% of the mean size) in rev-vdW-DF2, 0.50 (55%) in r²SCAN+rVV10, 0.35 (39%) in optB88-vdW and 0.16 (18%) in RPBE. On average rev-vdW-DF2 put the 7 from the gas 0.56 eV (77%) too low, the 5 splittings on the surface 0.29 eV (31%) too low and the 3 recombinations 0.28 eV (22%) too high. In rev-vdW-DF2, 29 differences between them of over 0.2 eV (0.87 on average) were 58% off, and 86% had the right sign. So rev-vdW-DF2 missed our pass mark (0.2 eV and 25%, with differences under 50% off and 85% right in sign). RPBE met it. Trends between faces are barely tested. No measured case had a halogen, a precursor or a large ligand, or was on Mo or a silicide.", "Against 9 binding energies of H, O and small molecules on Ru, Rh and Ir, derived from measurements, the mean absolute error was 0.33 eV (29% of the mean size) in rev-vdW-DF2, 0.49 (43%) in r²SCAN+rVV10, 0.33 (29%) in optB88-vdW and 0.29 (25%) in RPBE. In rev-vdW-DF2, all of them were too strong. RPBE's error is mostly that of NH₃ and two alkanes, which it binds too weakly or not at all. In rev-vdW-DF2, 7 differences between them of over 0.2 eV (0.61 on average) were 25% off, and 100% had the right sign. So rev-vdW-DF2 missed our pass mark (0.2 eV and 25%, with differences under 50% off and 85% right in sign). Trends between faces are barely tested. No measured case had a halogen, a precursor or a large ligand, or was on Mo or a compound."], "this_network": {"fragments": 80, "steps": {"with a saddle": 100, "with no saddle on their lowest proposed path": 1, "with an estimated top": 4}, "layers": 13}, "how_steps_are_given": "Each functional's list is the reaction energy and the barrier (electronic, in eV), and log10 of the rate constant per second at 200, 300 and 400 °C. All are for the bare face, and count from reactants that lie apart, so crowding changes them. A rate is the constant times each reactant's coverage, and a landing's is for one site at its dose's pressure. The bonds and the prefactor are rev-vdW-DF2's, and the prefactor goes with the electronic barrier at 300 °C. The lists of fastest steps rank only scissions, chosen transfers and desorption, and not additions or most other reverse steps, which may be faster.", "cycle": {"simulation": "rev-vdW-DF2's at 400 °C", "outcome": "self-limited growth", "its last cycle's balance for each Ir atom, to two figures, without traces but with side reactions, which an endless supply of gas can make huge": "Ir(EtCp)(chd)(g) + 24 NH3(g) → Ir(s) + 0.21 C6H6(g) + 12 HCN(g) + 37 H2(g) + 5.9 N2(g)", "route": "One closed route along that cycle's net flows, for one unit of Ir. Others run beside it, so its net reaction needn't be the balance. On balance this route takes up no H2.", "net": {"reaction": "Ir(EtCp)(chd)(g) + 13 NH3(g) → Ir(s) + 13 HCN(g) + 43/2 H2(g)", "electronic energy, and free energy at 200, 300 and 400 °C with each gas at 1 bar, in eV": {"rev-vdW-DF2": [27.55, 9.31, 6.55, 3.73], "r²SCAN+rVV10": [30.72, 12.48, 9.72, 6.9], "optB88-vdW": [26.07, 7.83, 5.07, 2.25], "RPBE": [25.74, 7.5, 4.74, 1.92]}, "agreement": "The functionals agree on the sign at 300 °C, where they differ by up to 4.98 eV, or 76% of its mean size.", "by_other_methods": {"about": "Enthalpy at 298 K, partly from measurement. The gases and the solid's free atoms are in each method, in Gaussians, with rev-vdW-DF2's vibrations. The atoms condense by their elements' measured enthalpies of sublimation (CRC Handbook, 2000), and a compound forms from its elements in rev-vdW-DF2. It has no spin–orbit coupling, whose lowering of a heavy atom would put deposition further downhill. No rate or simulation uses it. Against the tabulated enthalpies of 12 reductions of gaseous halides and oxides by H₂, the mean absolute error was 0.46 eV (20% of the mean size) in ωB97M-V, 0.55 (23%) in ωB97M(2) and 0.35 (15%) in CCSD(T). So ωB97M-V missed our pass mark (0.5 eV and 15%). On the 26 reactions by which the slabs' methods were checked, the mean absolute error was 0.72 eV (21% of the mean size) in ωB97M-V, 0.85 (25%) in ωB97M(2) and 0.32 (9.4%) in CCSD(T). On the 3 that burn ligands, the mean absolute error was 1.68 eV (2.7% of the mean size) in ωB97M-V, 1.68 (2.7%) in ωB97M(2) and 0.32 (2.1%) in CCSD(T) (on the 1 that gave a value). No scored case had Rh or Ir.", "enthalpy_at_25_°C_eV": {"CCSD(T)": 22.05, "ωB97M-V": 23.7, "ωB97M(2)": 23.37}}}, "doses": [{"dose": "Ir(EtCp)(chd)", "sum": "Ir(EtCp)(chd)(g) → Ir(s) + CCHCHC(C)CHC* + CCHCHCHC* + 11/2 H2(g) + C*", "steps": [{"step": "Ir(EtCp)(chd)(g) → Ir(EtCp)(chd)*", "rev-vdW-DF2": [-1.29, 0.0, 3.6, 3.6, 3.5], "r²SCAN+rVV10": [-1.71, 0.0, 3.6, 3.6, 3.5], "optB88-vdW": [-1.39, 0.0, 3.6, 3.6, 3.5], "RPBE": [0.55, 0.55, -7.9, -6.9, -6.1]}, {"step": "Ir(EtCp)(chd)* → Ir(chd)* + (EtCp)*", "note": "Its top is the highest of several saddles.", "rev-vdW-DF2": [-2.9, 0.42, 9.3, 9.9, 10.4], "r²SCAN+rVV10": [-3.12, 0.38, 9.8, 10.3, 10.7], "optB88-vdW": [-2.75, 0.55, 8.0, 8.8, 9.4], "RPBE": [-2.21, 1.06, 2.5, 4.3, 5.6], "bonds_at_the_saddle": "Ir–C 2.13 Å", "log10_prefactor": 13.6}, {"step": "Ir(chd)* → Ir(cyclo[CH2CHCHCHCHCH])* + H*", "rev-vdW-DF2": [-0.08, 0.57, 8.1, 8.8, 9.4], "r²SCAN+rVV10": [-0.14, 0.59, 7.8, 8.7, 9.2], "optB88-vdW": [-0.04, 0.58, 8.0, 8.8, 9.3], "RPBE": [0.04, 0.87, 4.9, 6.2, 7.2], "bonds_at_the_saddle": "C–H 1.53 Å", "log10_prefactor": 13.9}, {"step": "(EtCp)* → cyclo[C(CHCH3)CHCHCHCH]* + H*", "rev-vdW-DF2": [-0.56, 0.42, 9.7, 10.3, 10.8], "r²SCAN+rVV10": [-0.69, 0.35, 10.5, 10.9, 11.3], "optB88-vdW": [-0.5, 0.51, 8.7, 9.5, 10.0], "RPBE": [-0.36, 0.56, 8.2, 9.0, 9.7], "bonds_at_the_saddle": "C–H 1.39 Å", "log10_prefactor": 14.0}, {"step": "Ir(cyclo[CH2CHCHCHCHCH])* → Ir* + cyclo[CH2CHCHCHCHCH]*", "rev-vdW-DF2": [0.1, 0.68, 4.5, 5.6, 6.4], "r²SCAN+rVV10": [0.0, 0.62, 5.2, 6.2, 6.9], "optB88-vdW": [0.19, 0.78, 3.5, 4.8, 5.7], "RPBE": [0.91, 1.55, -4.7, -2.0, -0.1], "bonds_at_the_saddle": "Ir–C 2.31 Å", "log10_prefactor": 11.6}, {"step": "cyclo[C(CHCH3)CHCHCHCH]* → cyclo[C(CHCH2)CHCHCHCH]* + H*", "rev-vdW-DF2": [-0.11, 0.69, 6.5, 7.6, 8.4], "r²SCAN+rVV10": [-0.17, 0.67, 6.8, 7.9, 8.6], "optB88-vdW": [-0.03, 0.81, 5.4, 6.7, 7.6], "RPBE": [0.09, 0.87, 4.6, 6.1, 7.1], "bonds_at_the_saddle": "C–H 1.48 Å", "log10_prefactor": 13.7}, {"step": "cyclo[C(CHCH2)CHCHCHCH]* → cyclo[C(CHCH)CHCHCHCH]* + H*", "rev-vdW-DF2": [0.07, 0.71, 6.8, 8.0, 8.8], "r²SCAN+rVV10": [-0.05, 0.63, 7.7, 8.7, 9.4], "optB88-vdW": [0.15, 0.82, 5.6, 7.0, 7.9], "RPBE": [0.12, 0.77, 6.1, 7.4, 8.3], "bonds_at_the_saddle": "C–H 1.47 Å", "log10_prefactor": 14.2}, {"step": "cyclo[C(CHCH)CHCHCHCH]* → cyclo[C(CHC)CHCHCHCH]* + H*", "rev-vdW-DF2": [0.06, 0.56, 8.6, 9.4, 10.0], "r²SCAN+rVV10": [0.03, 0.53, 8.9, 9.7, 10.3], "optB88-vdW": [0.1, 0.62, 8.0, 8.9, 9.6], "RPBE": [0.09, 0.58, 8.3, 9.2, 9.8], "bonds_at_the_saddle": "C–H 1.54 Å", "log10_prefactor": 14.3}, {"step": "cyclo[C(CHC)CHCHCHCH]* → cyclo[C(CHC)CCHCHCH]* + H*", "rev-vdW-DF2": [0.53, 1.11, 2.8, 4.6, 5.9], "r²SCAN+rVV10": [0.48, 1.11, 2.7, 4.6, 5.9], "optB88-vdW": [0.61, 1.22, 1.5, 3.6, 5.0], "RPBE": [0.58, 1.19, 1.9, 3.9, 5.3], "bonds_at_the_saddle": "C–H 1.56 Å", "log10_prefactor": 14.3}, {"step": "cyclo[CH2CHCHCHCHCH]* → C6H6* + H*", "rev-vdW-DF2": [-0.47, 0.44, 9.3, 9.9, 10.4], "r²SCAN+rVV10": [-0.54, 0.41, 9.6, 10.2, 10.6], "optB88-vdW": [-0.41, 0.54, 8.2, 9.0, 9.6], "RPBE": [-0.35, 0.55, 8.1, 9.0, 9.6], "bonds_at_the_saddle": "C–H 1.50 Å", "log10_prefactor": 13.8}, {"step": "cyclo[C(CHC)CCHCHCH]* → cyclo[C(CHC)CCCHCH]* + H*", "rev-vdW-DF2": [0.47, 1.09, 3.6, 5.5, 6.9], "r²SCAN+rVV10": [0.55, 1.16, 3.0, 5.0, 6.4], "optB88-vdW": [0.32, 1.01, 4.5, 6.3, 7.5], "RPBE": [0.08, 0.84, 6.3, 7.8, 8.8], "bonds_at_the_saddle": "C–H 1.49 Å", "log10_prefactor": 15.2}, {"step": "C6H6* → cyclo[CCHCHCHCHCH]* + H*", "rev-vdW-DF2": [0.56, 1.2, 2.2, 4.2, 5.7], "r²SCAN+rVV10": [0.47, 1.16, 2.6, 4.5, 5.9], "optB88-vdW": [0.62, 1.29, 1.2, 3.4, 4.9], "RPBE": [0.6, 1.26, 1.6, 3.7, 5.2], "bonds_at_the_saddle": "C–H 1.58 Å", "log10_prefactor": 14.7}, {"step": "cyclo[C(CHC)CCCHCH]* → CCHCHC(C)CHC*", "note": "Its top is the highest of several saddles.", "rev-vdW-DF2": [-0.96, 0.18, 11.5, 11.8, 12.0], "r²SCAN+rVV10": [-1.16, 0.16, 11.7, 11.9, 12.1], "optB88-vdW": [-0.8, 0.26, 10.6, 11.0, 11.3], "RPBE": [-0.69, 0.26, 10.6, 11.0, 11.3], "bonds_at_the_saddle": "C–C 1.81 Å", "log10_prefactor": 13.3}, {"step": "cyclo[CCHCHCHCHCH]* → cyclo[CCCHCHCHCH]* + H*", "rev-vdW-DF2": [0.26, 1.01, 3.8, 5.6, 6.9], "r²SCAN+rVV10": [0.37, 1.17, 2.1, 4.2, 5.7], "optB88-vdW": [0.09, 0.84, 5.6, 7.1, 8.1], "RPBE": [-0.25, 0.51, 9.1, 10.0, 10.7], "bonds_at_the_saddle": "C–H 1.23 Å", "log10_prefactor": 14.5}, {"step": "cyclo[CCCHCHCHCH]* → CCHCHCHCHC*", "rev-vdW-DF2": [-0.6, 1.0, 3.3, 5.1, 6.3], "r²SCAN+rVV10": [-0.85, 1.04, 2.9, 4.7, 6.0], "optB88-vdW": [-0.36, 1.08, 2.5, 4.4, 5.7], "RPBE": [-0.09, 1.03, 3.0, 4.8, 6.1], "bonds_at_the_saddle": "C–C 1.85 Å", "log10_prefactor": 13.9}, {"step": "CCHCHCHCHC* → CCHCHCHCC* + H*", "rev-vdW-DF2": [0.47, 1.58, -1.3, 1.4, 3.4], "r²SCAN+rVV10": [0.55, 1.74, -3.0, 0.0, 2.2], "optB88-vdW": [0.34, 1.5, -0.5, 2.1, 4.0], "RPBE": [0.12, 1.29, 1.7, 4.0, 5.5], "bonds_at_the_saddle": "C–H 1.41 Å", "log10_prefactor": 15.3}, {"step": "CCHCHCHCC* → CCHCHCHC* + C*", "rev-vdW-DF2": [-0.56, 0.9, 4.0, 5.6, 6.7], "r²SCAN+rVV10": [-0.75, 0.92, 3.8, 5.4, 6.6], "optB88-vdW": [-0.4, 1.0, 3.0, 4.8, 6.0], "RPBE": [-0.23, 1.04, 2.5, 4.4, 5.7], "bonds_at_the_saddle": "C–C 1.92 Å", "log10_prefactor": 13.5}, {"step": "2 H* → H2*", "times": "11/2", "rev-vdW-DF2": [0.96, 1.01, 4.0, 6.0, 7.3], "r²SCAN+rVV10": [1.18, 1.19, 2.2, 4.4, 6.0], "optB88-vdW": [0.88, 0.95, 4.7, 6.5, 7.8], "RPBE": [0.77, 0.93, 4.9, 6.7, 7.9], "bonds_at_the_saddle": "H–H 0.76 Å", "log10_prefactor": 14.9}, {"step": "H2* → H2(g)", "times": "11/2", "rev-vdW-DF2": [0.05, 0.05, 11.1, 11.0, 11.0], "r²SCAN+rVV10": [0.06, 0.06, 11.0, 10.9, 10.9], "optB88-vdW": [0.06, 0.06, 11.0, 10.9, 10.9], "RPBE": [-0.02, 0.0, 11.8, 11.6, 11.5], "log10_prefactor": 11.4}, {"step": "Ir* → Ir(s)", "reaction_energy_eV": {"rev-vdW-DF2": -1.83, "r²SCAN+rVV10": -1.93, "optB88-vdW": -1.73, "RPBE": -1.72}}]}, {"dose": "NH3", "sum": "CCHCHC(C)CHC* + CCHCHCHC* + 13 NH3(g) + C* → 13 HCN(g) + 16 H2(g)", "steps": [{"step": "CCHCHC(C)CHC* → CCHCHCCHC* + C*", "rev-vdW-DF2": [0.07, 1.46, -2.2, 0.4, 2.3], "r²SCAN+rVV10": [-0.01, 1.42, -1.8, 0.8, 2.6], "optB88-vdW": [0.04, 1.51, -2.7, 0.1, 2.0], "RPBE": [0.05, 1.61, -3.8, -0.9, 1.2], "bonds_at_the_saddle": "C–C 2.71 Å", "log10_prefactor": 13.3}, {"step": "CCHCHCCHC* → CHCCHCHC* + C*", "rev-vdW-DF2": [0.17, 1.29, -0.2, 2.1, 3.8], "r²SCAN+rVV10": [0.1, 1.31, -0.5, 1.9, 3.6], "optB88-vdW": [0.2, 1.27, -0.1, 2.2, 3.9], "RPBE": [0.21, 1.31, -0.4, 1.9, 3.6], "bonds_at_the_saddle": "C–C 2.23 Å", "log10_prefactor": 13.4}, {"step": "CCHCHCHC* → CHCHCHC* + C*", "rev-vdW-DF2": [0.59, 1.66, -4.9, -1.9, 0.2], "r²SCAN+rVV10": [0.45, 1.64, -4.8, -1.8, 0.3], "optB88-vdW": [0.71, 1.67, -5.1, -2.1, 0.1], "RPBE": [0.73, 1.72, -5.6, -2.5, -0.3], "bonds_at_the_saddle": "C–C 2.58 Å", "log10_prefactor": 12.6}, {"step": "CHCCHCHC* → CCHCHC* + CH*", "note": "Its lowest proposed path had no saddle. Any further barrier is the height of a pose on that path over the lowest one.", "rev-vdW-DF2": [-0.46, 3.3, 4.9, 6.1], "r²SCAN+rVV10": [-0.66, 0.95, 3.2, 4.9, 6.1], "optB88-vdW": [-0.28, 0.99, 2.8, 4.5, 5.8], "RPBE": [-0.27, 0.98, 2.9, 4.6, 5.8], "log10_prefactor": 13.2}, {"step": "CHCHCHC* → CCHCHC* + H*", "rev-vdW-DF2": [-0.28, 0.32, 11.0, 11.4, 11.7], "r²SCAN+rVV10": [-0.36, 0.27, 11.6, 11.9, 12.1], "optB88-vdW": [-0.21, 0.43, 9.9, 10.5, 11.0], "RPBE": [-0.22, 0.39, 10.3, 10.8, 11.2], "bonds_at_the_saddle": "C–H 1.46 Å", "log10_prefactor": 14.3}, {"step": "CCHCHC* → CHCHC* + C*", "times": "2", "rev-vdW-DF2": [0.53, 1.65, -3.9, -0.9, 1.2], "r²SCAN+rVV10": [0.42, 1.69, -4.3, -1.3, 0.9], "optB88-vdW": [0.54, 1.65, -4.0, -0.9, 1.2], "RPBE": [0.57, 1.69, -4.3, -1.2, 0.9], "bonds_at_the_saddle": "C–C 2.13 Å", "log10_prefactor": 13.6}, {"step": "CHCHC* → CHC* + CH*", "times": "2", "rev-vdW-DF2": [0.0, 1.27, 0.6, 2.9, 4.5], "r²SCAN+rVV10": [-0.08, 1.32, 0.2, 2.5, 4.1], "optB88-vdW": [0.05, 1.3, 0.4, 2.7, 4.3], "RPBE": [0.01, 1.29, 0.5, 2.8, 4.4], "bonds_at_the_saddle": "C–C 2.00 Å", "log10_prefactor": 14.1}, {"step": "NH3(g) → NH3*", "times": "13", "rev-vdW-DF2": [-1.3, 0.0, 5.3, 5.2, 5.2], "r²SCAN+rVV10": [-1.48, 0.0, 5.3, 5.2, 5.2], "optB88-vdW": [-1.28, 0.0, 5.3, 5.2, 5.2], "RPBE": [-0.74, 0.0, 5.3, 5.2, 5.2]}, {"step": "CHC* → CH* + C*", "times": "2", "rev-vdW-DF2": [-0.72, 0.72, 5.1, 6.4, 7.3], "r²SCAN+rVV10": [-0.79, 0.73, 5.1, 6.4, 7.3], "optB88-vdW": [-0.68, 0.74, 5.0, 6.3, 7.2], "RPBE": [-0.65, 0.76, 4.8, 6.1, 7.1], "bonds_at_the_saddle": "C–C 2.29 Å", "log10_prefactor": 12.8}, {"step": "NH3* → NH2* + H*", "times": "13", "rev-vdW-DF2": [0.3, 1.32, 0.7, 2.7, 4.2], "r²SCAN+rVV10": [0.25, 1.41, -0.3, 2.0, 3.6], "optB88-vdW": [0.33, 1.33, 0.5, 2.6, 4.1], "RPBE": [0.44, 1.38, 0.0, 2.2, 3.8], "bonds_at_the_saddle": "N–H 1.66 Å", "log10_prefactor": 14.3}, {"step": "NH2* → NH* + H*", "times": "13", "rev-vdW-DF2": [-0.21, 1.04, 3.8, 5.5, 6.6], "r²SCAN+rVV10": [-0.25, 1.05, 3.7, 5.4, 6.6], "optB88-vdW": [-0.19, 1.1, 3.2, 5.0, 6.2], "RPBE": [-0.15, 1.13, 2.9, 4.7, 6.0], "bonds_at_the_saddle": "N–H 1.36 Å", "log10_prefactor": 14.6}, {"step": "CH* → C* + H*", "times": "5", "rev-vdW-DF2": [0.47, 1.1, 2.6, 4.5, 5.8], "r²SCAN+rVV10": [0.37, 1.05, 3.2, 4.9, 6.2], "optB88-vdW": [0.5, 1.17, 1.9, 3.9, 5.3], "RPBE": [0.54, 1.17, 1.9, 3.9, 5.3], "bonds_at_the_saddle": "C–H 1.53 Å", "log10_prefactor": 14.2}, {"step": "NH* → H* + N*", "times": "13", "rev-vdW-DF2": [0.21, 1.19, 2.1, 4.1, 5.5], "r²SCAN+rVV10": [0.14, 1.21, 2.0, 4.0, 5.4], "optB88-vdW": [0.23, 1.24, 1.6, 3.7, 5.1], "RPBE": [0.23, 1.2, 2.1, 4.1, 5.5], "bonds_at_the_saddle": "N–H 1.41 Å", "log10_prefactor": 14.6}, {"step": "C* + N* → CN*", "times": "13", "rev-vdW-DF2": [0.52, 2.03, -7.8, -4.0, -1.4], "r²SCAN+rVV10": [0.6, 2.18, -9.3, -5.3, -2.5], "optB88-vdW": [0.37, 2.03, -7.7, -4.0, -1.4], "RPBE": [0.28, 1.96, -7.0, -3.4, -0.8], "bonds_at_the_saddle": "C–N 1.79 Å", "log10_prefactor": 13.8}, {"step": "CN* + H* → HCN*", "times": "13", "rev-vdW-DF2": [-0.1, 0.95, 2.7, 4.4, 5.6], "r²SCAN+rVV10": [0.01, 1.07, 1.4, 3.3, 4.7], "optB88-vdW": [-0.05, 1.04, 1.8, 3.6, 4.9], "RPBE": [-0.02, 1.02, 2.0, 3.8, 5.1], "bonds_at_the_saddle": "C–H 1.32 Å", "log10_prefactor": 12.8}, {"step": "HCN* → HCN(g)", "times": "13", "rev-vdW-DF2": [1.42, 1.42, 2.4, 5.0, 6.7], "r²SCAN+rVV10": [1.67, 1.67, -0.2, 2.8, 4.9], "optB88-vdW": [1.27, 1.27, 3.9, 6.2, 7.8], "RPBE": [0.67, 0.67, 10.3, 11.5, 12.3], "log10_prefactor": 17.4}, {"step": "2 H* → H2*", "times": "16", "values": "as above"}, {"step": "H2* → H2(g)", "times": "16", "values": "as above"}]}]}, "competing_reactions": {"fastest_steps_of_each_reactant_and_ligand": {"Ir(EtCp)(chd)*": [{"step": "Ir(EtCp)(chd)* → Ir(chd)* + (EtCp)*", "values": "as above"}, {"step": "Ir(EtCp)(chd)* → Ir(cyclo[CH2CHCHCHCHCH])(EtCp)* + H*", "rev-vdW-DF2": [-2.67, 0.52, 8.6, 9.6, 10.2], "r²SCAN+rVV10": [-2.94, 0.67, 7.0, 8.2, 9.1], "optB88-vdW": [-2.51, 0.51, 8.7, 9.6, 10.2], "RPBE": [-1.53, 0.06, 13.0, 13.1, 13.1], "bonds_at_the_saddle": "C–H 1.61 Å", "log10_prefactor": 14.1}, {"step": "Ir(EtCp)(chd)* → Ir(cyclo[C(CHCH3)CHCHCHCH])(chd)* + H*", "rev-vdW-DF2": [-2.99, 0.61, 8.1, 9.1, 9.9], "r²SCAN+rVV10": [-3.33, 0.62, 7.9, 9.0, 9.8], "optB88-vdW": [-2.77, 0.73, 6.8, 8.0, 9.0], "RPBE": [-1.42, 0.77, 6.4, 7.7, 8.7], "bonds_at_the_saddle": "C–H 1.44 Å", "log10_prefactor": 14.5}, {"step": "Ir(EtCp)(chd)* → Ir(EtCp)(chd)(g)", "rev-vdW-DF2": [1.29, 1.29, 5.0, 7.3, 9.0], "r²SCAN+rVV10": [1.71, 1.71, 0.5, 3.6, 5.8], "optB88-vdW": [1.39, 1.39, 3.9, 6.4, 8.2], "RPBE": [-0.55, 0.0, 13.0, 13.1, 13.1], "log10_prefactor": 18.7}], "NH3*": [{"step": "NH3* → NH3(g)", "rev-vdW-DF2": [1.3, 1.3, 2.8, 4.9, 6.5], "r²SCAN+rVV10": [1.48, 1.48, 0.9, 3.4, 5.2], "optB88-vdW": [1.28, 1.28, 3.1, 5.2, 6.7], "RPBE": [0.74, 0.74, 8.8, 9.9, 10.7], "log10_prefactor": 16.4}, {"step": "NH3* + NH* → 2 NH2*", "rev-vdW-DF2": [0.52, 1.02, 2.5, 4.2, 5.4], "r²SCAN+rVV10": [0.5, 1.08, 2.0, 3.7, 5.0], "optB88-vdW": [0.53, 1.02, 2.5, 4.2, 5.4], "RPBE": [0.59, 1.04, 2.4, 4.1, 5.3], "bonds_at_the_saddle": "N–H 1.23 Å, H–N 1.35 Å", "log10_prefactor": 13.2}, {"step": "NH3* + N* → NH2* + NH*", "rev-vdW-DF2": [0.1, 1.17, 1.1, 3.0, 4.4], "r²SCAN+rVV10": [0.11, 1.29, -0.1, 2.0, 3.5], "optB88-vdW": [0.1, 1.14, 1.4, 3.2, 4.6], "RPBE": [0.21, 1.19, 0.9, 2.8, 4.2], "bonds_at_the_saddle": "N–H 1.16 Å, N–H 1.60 Å", "log10_prefactor": 13.3}, {"step": "NH3* → NH2* + H*", "values": "as above"}], "H2*": [{"step": "H2* → H2(g)", "values": "as above"}, {"step": "H2* → 2 H*", "rev-vdW-DF2": [-0.96, 0.06, 10.7, 10.8, 10.9], "r²SCAN+rVV10": [-1.18, 0.0, 11.3, 11.3, 11.3], "optB88-vdW": [-0.88, 0.07, 10.6, 10.7, 10.8], "RPBE": [-0.77, 0.16, 9.6, 9.9, 10.1], "bonds_at_the_saddle": "H–H 0.76 Å", "log10_prefactor": 11.3}], "(EtCp)*": [{"step": "(EtCp)* → cyclo[C(CHCH3)CHCHCHCH]* + H*", "values": "as above"}], "chd*": [{"step": "chd* → cyclo[CH2CHCHCHCHCH]* + H*", "rev-vdW-DF2": [-0.48, 0.44, 9.2, 9.8, 10.3], "r²SCAN+rVV10": [-0.6, 0.4, 9.6, 10.2, 10.6], "optB88-vdW": [-0.42, 0.53, 8.2, 9.0, 9.6], "RPBE": [-0.35, 0.56, 7.9, 8.8, 9.4], "bonds_at_the_saddle": "C–H 1.48 Å", "log10_prefactor": 13.7}, {"step": "chd* → chd(g)", "rev-vdW-DF2": [2.53, 2.53, -7.9, -3.2, 0.0], "r²SCAN+rVV10": [2.96, 2.96, -12.5, -7.0, -3.3], "optB88-vdW": [2.38, 2.38, -6.3, -1.9, 1.1], "RPBE": [0.81, 0.81, 10.5, 11.9, 12.9], "log10_prefactor": 19.0}]}, "the_precursor_alone": {"about": "One dose and purge of the precursor on the clean face at 400 °C, in rev-vdW-DF2's simulation.", "gases_given_off_less_taken_up_per_nm2": {"H2(g)": 7.2, "Ir(EtCp)(chd)(g)": -1.4, "C6H6(g)": 0.3}, "left_on_each_nm2": {"CCHCHC(C)CHC*": 1.3, "CCHCHCHC*": 1.1, "CCHCHC*": 0.45, "C*": 0.38}, "one_of_its_routes": "Ir(EtCp)(chd)(g) → Ir(s) + C6H6(g) + CCHCHC(C)CHC* + 4 H2(g)", "steps": [{"step": "Ir(EtCp)(chd)(g) → Ir(EtCp)(chd)*", "values": "as above"}, {"step": "Ir(EtCp)(chd)* → Ir(chd)* + (EtCp)*", "values": "as above"}, {"step": "Ir(chd)* → Ir(cyclo[CH2CHCHCHCHCH])* + H*", "values": "as above"}, {"step": "(EtCp)* → cyclo[C(CHCH3)CHCHCHCH]* + H*", "values": "as above"}, {"step": "Ir(cyclo[CH2CHCHCHCHCH])* → Ir* + cyclo[CH2CHCHCHCHCH]*", "values": "as above"}, {"step": "cyclo[C(CHCH3)CHCHCHCH]* → cyclo[C(CHCH2)CHCHCHCH]* + H*", "values": "as above"}, {"step": "cyclo[C(CHCH2)CHCHCHCH]* → cyclo[C(CHCH)CHCHCHCH]* + H*", "values": "as above"}, {"step": "cyclo[C(CHCH)CHCHCHCH]* → cyclo[C(CHC)CHCHCHCH]* + H*", "values": "as above"}, {"step": "cyclo[C(CHC)CHCHCHCH]* → cyclo[C(CHC)CCHCHCH]* + H*", "values": "as above"}, {"step": "cyclo[CH2CHCHCHCHCH]* → C6H6* + H*", "values": "as above"}, {"step": "cyclo[C(CHC)CCHCHCH]* → cyclo[C(CHC)CCCHCH]* + H*", "values": "as above"}, {"step": "cyclo[C(CHC)CCCHCH]* → CCHCHC(C)CHC*", "values": "as above"}, {"step": "C6H6* → C6H6(g)", "rev-vdW-DF2": [2.29, 2.29, -6.0, -1.8, 1.1], "r²SCAN+rVV10": [2.73, 2.73, -10.8, -5.8, -2.3], "optB88-vdW": [2.04, 2.04, -3.4, 0.3, 2.9], "RPBE": [0.5, 0.5, 13.0, 13.1, 13.1], "log10_prefactor": 18.3}, {"step": "2 H* → H2*", "times": "4", "values": "as above"}, {"step": "H2* → H2(g)", "times": "4", "values": "as above"}, {"step": "Ir* → Ir(s)", "values": "as above"}]}, "by_thermodynamics": {"about": "Each reactant's most favourable overall reaction by itself or with the film, whatever its rate, among the calculated solids and this network's gases, by rev-vdW-DF2's free energy at 300 °C.", "Ir(EtCp)(chd)": {"reaction": "Ir(EtCp)(chd)(g) → Ir(s) + 35/4 C(s) + 17/4 CH4(g)", "electronic energy, and free energy at 200, 300 and 400 °C with each gas at 1 bar, in eV": {"rev-vdW-DF2": [-5.58, -7.75, -8.15, -8.54], "r²SCAN+rVV10": [-5.75, -7.93, -8.33, -8.71], "optB88-vdW": [-5.77, -7.94, -8.34, -8.73], "RPBE": [-4.66, -6.84, -7.24, -7.62]}, "agreement": "The functionals agree on the sign at 300 °C, where they differ by up to 1.10 eV, or 14% of its mean size."}, "NH3": {"reaction": "NH3(g) → 3/2 H2(g) + 1/2 N2(g)", "electronic energy, and free energy at 200, 300 and 400 °C with each gas at 1 bar, in eV": {"rev-vdW-DF2": [0.84, -0.01, -0.12, -0.24], "r²SCAN+rVV10": [0.99, 0.14, 0.03, -0.09], "optB88-vdW": [0.77, -0.08, -0.19, -0.31], "RPBE": [0.8, -0.05, -0.16, -0.28]}, "agreement": "The functionals disagree on the sign at 300 °C, where they differ by up to 0.22 eV, or 176% of its mean size."}, "H2": "none"}, "decomposition_in_the_gas": {"method": "Single points in Gaussian bases in our DFT code, on PBE0-D3(BJ) structures, for the single steps that a search with the learned potential OrbMol-v2 found likeliest. Saddles have transition-state theory's rates, and bonds that break without one a ceiling, from rejoining at every collision. The rates are for 10 Pa of the vapour in 100 Pa of N2, and are forward ones alone, so less is lost where the products rejoin. Surfaces, chains and routes of several steps aren't counted, and can be far faster. Against 5 measured rates of silanes' and aluminium alkyls' eliminations at high pressure, the rates were off by a mean factor of 18.1 in ωB97M-V, 19.8 in PBE0-D3(BJ) and 86.0 in r²SCAN-D4. As free-energy barriers, in ωB97M-V, 8 differences between them of over 0.2 eV (0.68 on average) were 29% off, and 100% had the right sign. So ωB97M-V missed our pass mark (tenfold, with differences under 50% off and 85% right in sign). No transition metal's rate was checked, nor the slowing at low pressure. These rates aren't in the simulation.", "Ir(EtCp)(chd)": {"fastest_at_400_°C": "Ir(EtCp)(chd) → Ir(cyclo[C(CH2)CHCHCHCH])(chd) + CH3", "doubts": ["A cyclic diene can pass its hydrogens to the metal and on to another ligand, or lose them as H2, in several steps, which the total lacks."], "log10 of a ceiling on the calculated channels' forward rate per second at 200, 300 and 400 °C": {"ωB97M-V": [-18.8, -12.1, -7.4], "PBE0-D3(BJ)": [-17.1, -10.7, -6.2], "r²SCAN-D4": [-13.6, -7.8, -3.8], "ωB97M(2)": [-19.1, -12.3, -7.6], "CCSD(T)": [-18.1, -11.6, -7.0]}}, "NH3": {"fastest_at_400_°C": "NH3 → NH2 + H", "log10 of a ceiling on the calculated channels' forward rate per second at 200, 300 and 400 °C": {"ωB97M-V": [-38.2, -29.6, -23.6], "PBE0-D3(BJ)": [-36.8, -28.6, -22.7], "r²SCAN-D4": [-36.3, -28.1, -22.3], "ωB97M(2)": [-38.4, -29.8, -23.8], "CCSD(T)": [-37.9, -29.4, -23.5]}}, "H2": {"fastest_at_400_°C": "H2 → 2 H", "log10 of a ceiling on the calculated channels' forward rate per second at 200, 300 and 400 °C": {"ωB97M-V": [-39.8, -31.6, -25.8], "PBE0-D3(BJ)": [-38.0, -30.1, -24.5], "r²SCAN-D4": [-39.4, -31.3, -25.6], "ωB97M(2)": [-39.8, -31.6, -25.8], "CCSD(T)": [-40.2, -31.9, -26.1]}}}}, "simulated_growth": {"about": "Simulated every 25 °C. Growth is the metal's atoms a nm² in the last cycle, and counts from 0.15. It's unlimited, as in chemical vapour deposition, if it's over 30 or if a dose of the precursor by itself still deposits over a quarter as much after 200 to 1,900 s of it, on the shared steps, which lack any traps or routes that this cycle's add. That deposit may then still be changing, by tenfold or more. What one reactant deposits otherwise is named at about that share, and etching is a net loss of the metal. Such rates assume an endless supply of gas. Self-limited growth needn't be saturated, since the cycle may clear the residues that stop a reactant by itself. A window is where growth is self-limited, the metal's share of the deposit is within 9 at.% of the film's, the precursor doesn't go on depositing with its residues, and no foreign solid is named. One is named only if it's favoured at the end of every dose (in unlimited growth, of the precursor's), among the elements and the incomplete set of compounds, nearly all binary, that were calculated. The face also has to hold over one atom a nm² of each of its foreign elements, even if only in whole ligands, so a solid may be favoured within a window too. Of several, the one that gains most for each of its atoms is named, though another may be more stable. All four functionals put every checked deposition from a halide, a carbonyl or RuO4 too far uphill, by about half of its enthalpy's mean size, so a lack of growth, or etching, may be false even where they agree.", "doubt": "The precursor's carbon has no sink in the model's main runs, so any that stays shuts the face, and limits the growth by assumption. A lack of deposition by the precursor alone, or a window's upper end, is therefore no sign that it's stable. In the other limit, if its carbon can also become graphite with no barrier, which may be too easy, the precursor alone first goes on depositing at 350 °C in rev-vdW-DF2. Only bare C atoms and chains become graphite, so any other fragments can jam the face, and delay that by over 100 K. Whether rev-vdW-DF2 has a window rests on which adsorbates are assumed to crowd each other.", "rev-vdW-DF2": {"outcomes": {"50 to 100 °C": "no growth of Ir", "125 °C": "no growth of Ir, with solid C favoured", "150 to 200 °C": "no growth of Ir", "225 to 275 °C": "no growth of Ir, with solid C favoured", "300 to 350 °C": "self-limited growth, with solid C favoured", "375 to 650 °C": "self-limited growth"}, "°C": [100, 150, 200, 250, 300, 350, 400], "Ir in a cycle": [0, 0, 0, 0.025, 0.2, 1.2, 1.4], "Ir from the precursor alone, with no sink for its carbon": [0, 0, 0, 0, 0, 0, 0], "Ir from the precursor alone, if its residues can form solids, and its carbon graphite, with no barrier": [0, 0, 0, 0, 0, 0.45, 3.6], "C left in broken ligands by its first dose": [16, 17, 17, 16, 17, 17, 17], "at_275_°C_where_the_cycles_give_no_growth": {"left_on_each_nm2": {"CCHCHCHC*": 2.8, "CCHCHC*": 0.56, "CCHCHC(C)CHC*": 0.23, "C*": 0.19}, "most_limiting_step": "C* + N* → CN*, in the dose and purge of NH3. Its barrier on the bare face is 2.03 eV. Made ten times faster both ways, it raises the growth a few cycles later from 0.063 to 0.12, the most of 42 tried that pile up no residue. Over the last 20 of 200 more cycles the mean growth is 0.044 with that haste, and 0.027 without."}}, "r²SCAN+rVV10": {"outcomes": {"50 to 300 °C": "no growth of Ir", "325 to 650 °C": "self-limited growth"}, "°C": [100, 150, 200, 250, 300, 350, 400], "Ir in a cycle": [0, 0, 0, 0.068, 0.14, 1.1, 1.5], "Ir from the precursor alone, with no sink for its carbon": [0, 0, 0, 0, 0, 0, 0], "Ir from the precursor alone, if its residues can form solids, and its carbon graphite, with no barrier": [0, 0, 0, 0, 0, 0, 2.2], "still_changing_in_the_last_cycle": "250 °C", "earlier_cycles_that_did_grow_where_the_last_doesn't,_if_ten_or_more": {"250 °C": 36, "275 °C": 20, "300 °C": 20}, "C left in broken ligands by its first dose": [17, 17, 18, 17, 17, 18, 18], "at_300_°C_where_the_cycles_give_no_growth": {"left_on_each_nm2": {"CCHCHCHC*": 3.5, "C*": 0.15}, "most_limiting_step": "CCHCHCHC* → CHCHCHC* + C*, in the dose and purge of H2. Its barrier on the bare face is 1.64 eV. Made ten times faster both ways, it raises the growth a few cycles later from 0.14 to 0.67, the most of 42 tried that pile up no residue. Over the last 20 of 200 more cycles the mean growth is 0.72 with that haste, and 0.14 without."}}, "optB88-vdW": {"outcomes": {"50 to 75 °C": "no growth of Ir", "100 to 125 °C": "no growth of Ir, with solid C favoured", "150 to 200 °C": "no growth of Ir", "225 to 300 °C": "no growth of Ir, with solid C favoured", "325 to 375 °C": "self-limited growth, with solid C favoured", "400 to 650 °C": "self-limited growth"}, "°C": [100, 150, 200, 250, 300, 350, 400], "Ir in a cycle": [0, 0, 0, 0, 0.12, 1.2, 1.7], "Ir from the precursor alone, with no sink for its carbon": [0.018, 0, 0, 0, 0, 0, 0], "Ir from the precursor alone, if its residues can form solids, and its carbon graphite, with no barrier": [0.018, 0, 0, 0, 0, 0.87, 4.6], "still_changing_in_the_last_cycle": "300 °C", "earlier_cycles_that_did_grow_where_the_last_doesn't,_if_ten_or_more": {"300 °C": 36}, "C left in broken ligands by its first dose": [10, 15, 17, 17, 18, 18, 18], "at_300_°C_where_the_cycles_give_no_growth": {"left_on_each_nm2": {"CCHCHCHC*": 2.2, "CCHCHC*": 0.61, "CCHCHC(C)CHC*": 0.56, "C*": 0.23}, "most_limiting_step": "CH3* + H* → CH4*, in the dose and purge of H2. Its barrier on the bare face is 0.77 eV. Made ten times faster both ways, it raises the growth a few cycles later from 0.12 to 0.68, the most of 38 tried that pile up no residue. Over the last 20 of 200 more cycles the mean growth is 0.54 with that haste, and 0.096 without."}}, "RPBE": {"outcomes": {"50 to 650 °C": "no growth of Ir"}, "°C": [100, 150, 200, 250, 300, 350, 400], "Ir in a cycle": [0, 0, 0, 0, 0, 0, 0], "Ir from the precursor alone, with no sink for its carbon": [0, 0, 0, 0, 0, 0, 0], "Ir from the precursor alone, if its residues can form solids, and its carbon graphite, with no barrier": [0, 0, 0, 0, 0, 0, 0], "C left in broken ligands by its first dose": [0, 0, 0, 0, 0, 0, 0], "at_400_°C_where_the_cycles_give_no_growth": {"left_on_each_nm2": {}, "most_limiting_step": "Ir(EtCp)(chd)* → Ir(cyclo[CH2CHCHCHCHCH])(EtCp)* + H*, in the dose and purge of Ir(EtCp)(chd). Its barrier on the bare face is 0.06 eV. Made ten times faster both ways, it raises the growth a few cycles later from 1.3e-05 to 2.3e-05, the most of 37 tried that pile up no residue. Over the last 20 of 200 more cycles the mean growth is 2.3e-05 with that haste, and 1.3e-05 without."}}, "rev-vdW-DF2, if every adsorbate crowds every other": {"50 to 125 °C": "no growth of Ir", "150 °C": "no growth of Ir, with solid C favoured", "175 to 200 °C": "no growth of Ir", "225 to 350 °C": "no growth of Ir, with solid C favoured", "375 to 475 °C": "self-limited growth, with solid C favoured", "500 to 650 °C": "self-limited growth"}}, "one_simulated_cycle": {"about": "Cycle 3 of rev-vdW-DF2's simulation at 400 °C, on each nm². Only the largest amounts are given.", "doses": [{"dose": "Ir(EtCp)(chd)", "gases_given_off_less_taken_up": {"H2(g)": 7.2, "Ir(EtCp)(chd)(g)": -1.4, "C6H6(g)": 0.3}, "left_after_its_purge": {"CCHCHC(C)CHC*": 1.3, "CCHCHCHC*": 1.1, "CCHCHC*": 0.45, "C*": 0.38}}, {"dose": "NH3", "gases_given_off_less_taken_up": {"H2(g)": 52, "NH3(g)": -38, "HCN(g)": 17, "N2(g)": 8.4}, "left_after_its_purge": {"N*": 4.4}}, {"dose": "H2", "gases_given_off_less_taken_up": {"H2(g)": -6.6, "NH3(g)": 4.4}, "left_after_its_purge": {}}]}, "simulated_window_up_to_400_°C": {"rev-vdW-DF2": "375 to 400 °C", "r²SCAN+rVV10": "325 to 400 °C", "optB88-vdW": "400 °C", "RPBE": "none", "agreement": "The functionals disagree on whether there is one.", "rev-vdW-DF2, if every adsorbate crowds every other": "none", "what the precursor's own deposition leaves of each window if its carbon can also become graphite with no barrier": {"rev-vdW-DF2": "none", "r²SCAN+rVV10": "325 to 375 °C", "optB88-vdW": "none"}, "caveat": "Within rev-vdW-DF2's window, a long dose of the precursor by itself favours solid C. It might go on decomposing on that solid, which the model can't show, so a real window may end far lower.", "solids_within_a_cycle": "At 400 °C rev-vdW-DF2 favours solid C after Ir(EtCp)(chd), by 0.68 eV an atom. The model keeps such atoms on top, for another dose to remove, so a real film may be less pure, or that solid.", "self-limited growth, without the window's other conditions": {"rev-vdW-DF2": "300 to 400 °C", "r²SCAN+rVV10": "325 to 400 °C", "optB88-vdW": "325 to 400 °C", "RPBE": "none"}}}